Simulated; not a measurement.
{"formula": "Ag4Zn2Al", "space_group": "Cmmm", "property": "orbital make-up of the electronic states", "method": {"name": "r²SCAN, with Löwdin's projections of the states", "program": "our DFT code", "known_error": "In our tests on 61 crystals, our DFT code and VASP agreed within 0.05 eV on a centre and 1 point on a share nine times in ten, but another choice of orbitals often changes a share by 10 to 60% of itself, and typically moves a centre by 0.1 eV, or by 0.3 for an early metal's d and 0.7 for a metal's p."}, "notes": ["Our DFT code projects the states on free atoms' orbitals, made orthogonal by Löwdin's method, and our own script averages over energy, so counts and shares are approximate.", "A shell's centre is the mean energy of the middle 80% of its filled states, over all its element's atoms, and its marks are the means around their 10% and 90% points. Its count includes its share of the bonds, so a formally empty shell has one too.", "In our tests against measurement (in arXiv:1505.05245 and arXiv:2007.11150), r²SCAN put the d states of Zn and Cd 1.6 to 3.2 eV too high.", "Energies are from the Fermi level, and states are counted down to −12 eV, or −17 for Zn 3d and Al 3p. A shell may have gaps between its marks, so its centre is a mean and needn't be a level. Weight in a distant band can pull a mark far out, and the centre too.", "Densities of states are of both spins, and are converged to about 5%, except beside narrow peaks and in dips. Those at the Fermi level are averaged over about 0.1 eV, so beside a steep edge they take in its tail."], "caution": "Some of these results are doubtful; see the notes after them.", "structure": {"cell": {"a": 6.886, "b": 8.298, "c": 4.158}, "sites": [["Ag", "4e", 0.25, 0.25, 0], ["Ag", "4h", 0.2911, 0, 0.5], ["Zn", "4j", 0, 0.2238, 0.5], ["Al", "2a", 0, 0, 0]], "relaxed_in": "r²SCAN", "starting_structure": "a calculated one from the Alexandria database"}, "values": {"filled_shells": {"Ag 4d": {"electrons_per_atom": 9.8, "centre_eV": -5.1, "lower_mark_eV": -6.4, "upper_mark_eV": -4.0}, "Zn 3d": {"electrons_per_atom": 10.0, "centre_eV": -7.74, "lower_mark_eV": -8.0, "upper_mark_eV": -6.9}, "Al 3p": {"electrons_per_atom": 3.1, "centre_eV": -3.26, "lower_mark_eV": -7.3, "upper_mark_eV": -0.4}}, "states_at_the_fermi_level_per_eV_per_atom": 0.3, "mean_states_per_eV_per_atom_in_ranges_from_the_fermi_level": {"−1.5 to 0 eV": 0.33, "−0.3 to 0 eV": 0.34, "0 to 0.3 eV": 0.25, "0 to 1.5 eV": 0.21}, "shares_at_the_fermi_level_percent": {"Al 3p": 32, "Ag 4d": 10, "Zn 3d": 1, "the rest": 57}, "states_at_the_fermi_level_per_eV_per_atom_of_its_element": {"Ag 4d": 0.055, "Zn 3d": 0.008, "Al 3p": 0.67}}, "ground_state": {"method": "r²SCAN", "program": "our DFT code", "energy_above_hull_meV_per_atom": 66, "magnetic_order": "none"}, "notes_on_the_results": {"notes": ["Within 1.5 eV of the Fermi level the density of states, per eV and atom and averaged over about 0.1 eV, is highest (0.35) at −0.20 eV. Within 1.5 eV of the Fermi level it is lowest (0.19) at +1.35 eV.", "The rest of the states lies in shells that aren't named, such as most elements' outer s, or in no orbital, as between the atoms. At the Fermi level it is so large that the named shells are a poor description. Most metals' empty p shells aren't projected on, so their neighbours' counts and shares take in part of that weight."]}, "run_times": {"this_property": ["Our DFT code, r²SCAN single point with density of states (7 atoms, 441 k-points, 2,704-point k-mesh for the density of states): 19 s on 16 vCPUs (AMD EPYC)."]}}